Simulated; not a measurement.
{"formula": "KCu3S2", "space_group": "C2/m", "property": "a calculation that gave no result", "of": "the paramagnet's gap, local moments and mass enhancement, from its d electrons' repulsion", "method": {"name": "DFT+DMFT, starting from the crystal as relaxed in r²SCAN", "program": "Quantum ESPRESSO 7.5", "settings": {"double_counting": "fixed", "bands": "pbesol", "kelvin": 600, "anion_u": true}, "in_general": "Dynamical mean-field theory solves open d shells' density–density repulsion by quantum Monte Carlo, without magnetic order, spin–orbit coupling or correlations between atoms. It starts from DFT, with a fixed U lowering anions' p levels. U is from linear response (±0.5 eV), and J 70% of the atom's. Gaps are mostly within 1 eV of measurement (Fe₂O₃'s is nearly doubled), γ within about threefold. Some Mott insulators stay metallic. This calculation starts from PBEsol's bands. In our tests its gaps on r²SCAN's and PBEsol's bands differed by up to about 0.8 eV, either way. On r²SCAN's its γ was lower in 9 of 10 metals, typically by 15%, and so further below measurement in 8. On r²SCAN's bands over a third of the high-spin oxides of Mn, Fe and Co didn't settle, and so got no values. On PBEsol's, the fluoride MnF₂'s gap is 2 to 4 eV too narrow. Quantum ESPRESSO gives the bands and U. TRIQS gives the orbitals and lattice sums, and w2dynamics the Monte Carlo, which TRIQS repeats. Our own scripts run the loop, fit the self-energy, and derive gaps, masses and γ."}, "notes": ["Its times may leave out other runs that it had begun."], "structure": {"cell": {"a": 14.52, "b": 3.869, "c": 8.246, "beta": 113.04}, "sites": [["K", "4i", 0.1338, 0, 0.0434], ["Cu", "4i", 0.0649, 0, 0.4115], ["Cu", "4i", 0.31, 0, 0.5799], ["Cu", "4i", 0.4061, 0, 0.3614], ["S", "4i", 0.1935, 0, 0.691], ["S", "4i", 0.4774, 0, 0.7589]], "relaxed_in": "r²SCAN", "starting_structure": "a measured one from the Crystallography Open Database"}, "notes_on_the_results": {"notes": ["In PBEsol without spin, the d shells of Cu1, Cu2 and Cu3 have under 0.25 states in the nearest 1.5 eV of the filled bands or of the empty ones. That is this method's cut-off, so it finds no open shell to correlate."]}, "run_times": {"this_calculation": ["Quantum ESPRESSO, PBEsol ground state with its orbital projections (12 atoms): 62 s on 16 vCPUs (AMD EPYC)."]}}